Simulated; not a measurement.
{"formula": "Sr6CaMg", "space_group": "I4/mmm", "property": "orbital make-up of the electronic states", "method": {"name": "r²SCAN, with Löwdin's projections of the states", "program": "our DFT code", "known_error": "In our tests on 61 crystals, our DFT code and VASP agreed within 0.05 eV on a centre and 1 point on a share nine times in ten, but another choice of orbitals often changes a share by 10 to 60% of itself, and typically moves a centre by 0.1 eV, or by 0.3 for an early metal's d and 0.7 for a metal's p."}, "notes": ["Our DFT code projects the states on free atoms' orbitals, made orthogonal by Löwdin's method, and our own script averages over energy, so counts and shares are approximate.", "Densities of states are of both spins, and are converged to about 5%, except beside narrow peaks and in dips. Those at the Fermi level are averaged over about 0.1 eV, so beside a steep edge they take in its tail.", "The rest of the states lies in shells that aren't named, such as most elements' outer s, or in no orbital, as between the atoms. Most metals' empty p shells aren't projected on, so their neighbours' counts and shares take in part of that weight.", "The empty d shells of Sr and Ca are projected on for the shares, and not for the counts.", "The d shells of Sr and Ca are wide enough to take in part of the neighbours' states, so their weight at the Fermi level can be too high."], "caution": "The crystal's structure or ground state is in some doubt; see the notes after the results.", "values": {"states_at_the_fermi_level_per_eV_per_atom": 0.91, "mean_states_per_eV_per_atom_in_ranges_from_the_fermi_level": {"−1.5 to 0 eV": 0.8, "−0.3 to 0 eV": 1.02, "0 to 0.3 eV": 1.12, "0 to 1.5 eV": 1.57}, "shares_at_the_fermi_level_percent": {"Sr 4d": 68, "Ca 3d": 8, "the rest": 24}, "states_at_the_fermi_level_per_eV_per_atom_of_its_element": {"Sr 4d": 0.83, "Ca 3d": 0.58}}, "structure": {"cell": {"a": 6.121, "c": 21.336}, "sites": [["Sr", "4e", 0, 0, 0.2472], ["Sr", "8g", 0, 0.5, 0.1069], ["Ca", "2a", 0, 0, 0], ["Mg", "2b", 0, 0, 0.5]], "relaxed_in": "r²SCAN", "starting_structure": "a calculated one from the Alexandria database"}, "ground_state": {"method": "r²SCAN", "program": "our DFT code", "energy_above_hull_meV_per_atom": 52, "magnetic_order": "ferromagnetic", "kind_of_order_is_decided_in_this_method": false}, "notes_on_the_results": {"notes": ["This analysis names no shell of its elements.", "Within 1.5 eV of the Fermi level the density of states, per eV and atom and averaged over about 0.1 eV, is highest (2.51) at +1.40 eV. Within 1.5 eV of the Fermi level it is lowest (0.58) at the lower end of that range.", "The remaining notes are on the crystal's structure and ground state.", "The magnetic order is undecided, since a rougher run with opposed spins, which are slight within the atomic spheres, ended near or below parallel spins and wasn't followed up. DFT often gives a metal weak moments that the real one lacks, so this one's may not be real."]}, "run_times": {"this_property": ["Our DFT code, r²SCAN single point with density of states, 2 runs (8 atoms, 11×11×11 k-mesh for the density of states, spin-polarised): 71 s (6×6×6 k-mesh) and 1.9 min (9×9×9 k-mesh) on 16 vCPUs (AMD EPYC)."]}}